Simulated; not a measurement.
{"formula": "Li2CaZrSe4", "space_group": "P2/m", "property": "refractive index and optical absorption", "method": {"name": "r²SCAN by independent particles, moved to HSE06's gap, without excitons, local fields, phonons or spin–orbit coupling", "program": "dft", "known_error": "In our tests on 54 crystals with direct gaps over 1.2 eV, it missed the refractive index measured below the gap by 3% on average, while Abbe numbers were about a quarter too high, and absorption near the edge was often only half the measured."}, "notes": ["The onsets share the error of HSE06's gap. In our tests on 150 semiconductors to which it gave 1 to 4 eV, HSE06 missed the measured gap by 0.3 eV on average, and was up to about 1 eV too narrow in ionic ones."], "caution": "Some of these results are doubtful; see the notes after them.", "values": {"refractive_index_at_long_wavelengths": 2.67, "electronic_permittivity": 7.12, "refractive_index_at_589_nm": 2.96, "refractive_index_at_589_nm_by_polarisation": {"at 49° from a": 2.79, "along b": 2.94, "at 30° from c": 3.15}, "birefringence_at_long_wavelengths": 0.22, "birefringence_at_589_nm": 0.363, "abbe_number": null, "onset_of_direct_absorption_at_1_per_μm_eV": 1.5, "onset_above_band_gap_eV": 0.17, "onset_of_direct_absorption_at_10_per_μm_eV": 2.76, "direct_absorption_at_589_nm_per_μm": 2.9, "efficiency_of_an_ideal_solar_cell_0.5_μm_thick_by_direct_absorption_percent": 26.2}, "structure": {"cell": {"a": 6.8, "b": 3.963, "c": 6.961, "beta": 109.07}, "sites": [["Li", "1a", 0, 0, 0], ["Li", "1f", 0, 0.5, 0.5], ["Ca", "1e", 0.5, 0.5, 0], ["Zr", "1g", 0.5, 0, 0.5], ["Se", "2m", 0.2504, 0, 0.7286], ["Se", "2n", 0.2548, 0.5, 0.2689]], "relaxed_in": "r²SCAN", "starting_structure": "a calculated one from the Alexandria database"}, "ground_state": {"method": "r²SCAN", "program": "dft", "energy_above_hull_meV_per_atom": 44, "magnetic_order": "none"}, "notes_on_the_results": {"notes": ["Every transition is moved up by 0.42 eV, which makes the least direct gap 1.33 eV, as in HSE06. That is also its band gap.", "The transition across r²SCAN's least direct gap, at Γ, is weak: its Kane energy 2|p|²/m is 0.22 eV, as a mean over polarisations. The first transition at that point whose mean Kane energy is 1 eV or more lies 1.40 eV higher.", "Some polarisation reaches 1 per μm at 1.37 eV, and at 2.70 eV all of them do, a spread of 1.33 eV. The first polarisation lies along b and the last at 34° from a, 90° apart.", "Up to 8 eV, the mean ε₂, smoothed by 0.1 eV, has peaks of 0.67 at 1.8 eV, 13 at 3.1 eV and 7.9 at 5.9 eV.", "Light of 589 nm lies above the direct gap, so the index there is the real part of a complex one, which we haven't tested and which can change fast with the wavelength. The mean index rises by 0.4565 from 656 to 486 nm, for an Abbe number of 4.3, which doesn't count, since the crystal absorbs at or near those wavelengths.", "Sunlight (AM1.5G) offers 35.2 mA/cm² above the band gap of 1.33 eV, of which a film 500 nm thick on a mirror, with no reflection at its front, absorbs 27.7. With only the radiative loss of a perfect absorber with that gap, a film's efficiency would be 26.2%.", "Spin–orbit coupling, which is left out, narrows the least direct gap by 0.13 eV, and may move the onsets by as much.", "The remaining notes are on the crystal's structure and ground state.", "At its size, the gap in r²SCAN is typically 20 to 40% too narrow, by our tests, and can be under half the real one."]}, "run_times": {"this_property": ["HSE06 single point with band energies (8 atoms, 96 k-points, bands at 2 k-points): 10 s on 16 vCPUs (AMD EPYC).", "r²SCAN single point with independent-particle optics (8 atoms, 200 k-points, 100-point k-mesh for the optics, 90 bands, k·p interpolation between the k-points): 71 s on 4 vCPUs (Intel Xeon).", "r²SCAN single point with independent-particle optics (8 atoms, 200 k-points, 1 k-point for the optics, 23 empty bands): 31 s on 4 vCPUs (Intel Xeon).", "Together these used 9.5 vCPU-minutes."]}}